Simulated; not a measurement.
{"step": "Ru(C2H5)Cp(CO)2* → Ru(C2H4)Cp(CO)2* + H*", "covered_by": "CO*, 12 in the cell, or 7.5 a nm²", "abbreviations": {"Cp": "cyclopentadienyl, C5H5"}, "face": "Ru(0001)", "about": "Part of a network of reactions for the thermal atomic layer deposition of Ru on itself. The slab was cut from the crystal at rev-vdW-DF2's lattice (a = 2.711, c = 4.276 Å), and is 6.4 Å thick, with its lowest 50% of atoms held. In rev-vdW-DF2's tests of this slab with Cl, CO and an adatom, a finer k-mesh than the energies' moved an energy of adsorption by up to 0.01 eV (0.5%), a wider cell (where the site was the same) by 0.01 eV (0.6%), and more held layers by 0.07 eV (3.3%), where the percentages are of those energies' mean size.", "method": "Plane-wave PAW DFT in our DFT code. rev-vdW-DF2 made the structures and vibrations, from starts that learned potentials proposed, and r²SCAN+rVV10, optB88-vdW and RPBE are single points on those structures. optB88-vdW is close kin to rev-vdW-DF2, so their agreement shows little. RPBE has no dispersion, so it binds large fragments too weakly, to the slab and to each other. A star marks what is adsorbed. Energies are electronic, with no zero-point energy unless they say so. PET-MAD ran with D3 dispersion. The slab is Ru100, with its lowest 50 atoms held, in a cell of 1.59 nm² by 25 Å, with a dipole correction. Its k-mesh is 2×2 shifted for structures and 3×3 shifted for energies, which are extrapolated from a Gaussian smearing of 0.2 eV. Each energy had a search for lower electronic states. rev-vdW-DF2's also tested for a magnet, and the other methods have spin only where it found one. In a bond or a structure the slab's atoms are marked (s) and the layer's (l), and z is from the slab's highest atom under the layer alone. Atoms count as bonded within 1.22 times the sum of their covalent radii plus 0.1 Å, and hollows of different stacking aren't told apart. Wavenumbers are with the slab held still, so by the reduced mass the stretch of a bond to one of its atoms is too low, by up to about half where that atom is much the lighter. The layer is held still too, so the stretch of a heavy atom's bond to one of its light atoms can be several times too low. The layer's copies are spectators, and whatever the equation names is added to them. Every structure has that same count, which stay whole on the slab but are arranged anew, and its energy is taken against the layer alone, as its own search arranged it, which needn't be the lowest way. What is added can squeeze the spectators into the rest of a small cell, which can cost more than on a wide face at this coverage. Only a metal atom that is added, bare or in a complex, may bond to spectators, and not if one of its ligands is their like. Any other bond to one counts as another species, and so as another step. Whether such a layer would form, or last at a process's temperature, isn't tested here. Each reactant and product is at its lowest found, in a cell of its own with the whole layer. But Ru(C2H5)Cp(CO)2* was sought by landing the free molecule, so a lower form may lie behind a barrier. A path may pass through such a form, and the values still count from the given one.", "the_layer_alone_in_rev-vdW-DF2": {"copies_by_their_bonds": {"C to 1 Ru": 9, "C to 3 Ru": 3}}, "search": "The learned potential PET-MAD began 18 scans and 40 guesses with the bonds half made, tried tops in 64 further arrangements of the spectators, and refined the lowest. DFT tried 3 of its lowest paths, and a lower one may exist. Moves between sites, of the spectators too, are taken to be faster than the step.", "known_errors": ["Against 15 barriers of small molecules on Ru, Rh, Ir and NiAl, derived from measurements (three are those of functionals that match molecular beams, one of them RPBE), the mean absolute error was 0.41 eV (46% of the mean size) in rev-vdW-DF2, 0.50 (55%) in r²SCAN+rVV10, 0.35 (39%) in optB88-vdW and 0.16 (18%) in RPBE. On average rev-vdW-DF2 put the 7 from the gas 0.56 eV (77%) too low, the 5 splittings on the surface 0.29 eV (31%) too low and the 3 recombinations 0.28 eV (22%) too high. In rev-vdW-DF2, 29 differences between them of over 0.2 eV (0.87 on average) were 58% off, and 86% had the right sign. So rev-vdW-DF2 missed our pass mark (0.2 eV and 25%, with differences under 50% off and 85% right in sign). RPBE met it. Trends between faces are barely tested. No measured case had a halogen, a precursor or a large ligand, or was on Mo or a silicide.", "In all 26 whole reactions that were checked against tabulated enthalpies (of metal halides, carbonyls and RuO₄), all four methods put the way from the gaseous precursor to the film too far uphill, by a mean 1.6 to 1.9 eV a molecule (47% to 57% of the mean size). Their spread doesn't show this error, and how it's shared among the steps is unknown.", "That check is of clean faces. Among spectators only two values were checked, water's binding among O on Ru and CO's barrier to burning among O on Rh (with 0.44 of a layer, against the measured 0.5), and the mean absolute error was 0.18 eV (20% of the mean size) in rev-vdW-DF2, 0.33 (37%) in r²SCAN+rVV10, 0.18 (21%) in optB88-vdW and 0.27 (30%) in RPBE. These are too few for a pass.", "A lower arrangement may exist. A fragment that is no step's reactant has seldom had such a start.", "Of 161 random states and tops on covered faces, a search twice as long from another seed found one lower by over 0.1 eV for 29 (18%), by 1.12 eV at most, and only a higher one for 25. It found one for 1 of the 2 that had none.", "In 14 random cases with no spin in the narrower cells, VASP's r²SCAN+rVV10 gave the saddles' heights over their two ends within 0.008 eV of this program's on average (1.0% of their mean size), and 0.04 eV at worst."], "outcome": "The top is a saddle that was converged on DFT's forces, with a negative curvature along its mode. DFT relaxations from its two sides gave the structures before and after it. Those could stop at 0.05 eV/Å, so either may be a shelf and no true minimum.", "top_above_the_reactants_eV": {"covered": {"rev-vdW-DF2": 0.92, "r²SCAN+rVV10": 0.95, "optB88-vdW": 1.09, "RPBE": 1.31, "range": "0.39 eV, 37% of their mean size (0.17 eV without RPBE)"}, "clean": {"rev-vdW-DF2": 0.7, "r²SCAN+rVV10": 0.72, "optB88-vdW": 0.76, "RPBE": 0.98}}, "top_above_the_free_molecule_eV": {"covered": {"rev-vdW-DF2": -1.58, "r²SCAN+rVV10": -1.98, "optB88-vdW": -1.2, "RPBE": 2.86, "range": "4.84 eV, 254% of their mean size (0.78 eV without RPBE)", "signs": "differ, but only by RPBE's"}, "clean": {"rev-vdW-DF2": -2.11, "r²SCAN+rVV10": -2.6, "optB88-vdW": -1.88, "RPBE": 0.64}}, "rise_of_the_top_from_the_clean_face_eV": {"rev-vdW-DF2": 0.53, "r²SCAN+rVV10": 0.62, "optB88-vdW": 0.68, "RPBE": 2.22, "range": "1.69 eV, 167% of their mean size (0.15 eV without RPBE)", "signs": "agree"}, "entrance": "PET-MAD pressed the molecule through the layer onto the slab and lifted it off in several ways, and DFT relaxed only the highest point of the lowest one or two, with the height of its centre held and springs that keep its bonds from stretching far, which can raise it. A point whose layer then moved by over 0.8 Å is passed over, so the easiest way in may be lower. It lay 4.8 Å from the slab, and at -0.03 eV against the free molecule in rev-vdW-DF2. So no clear barrier over the gas was seen, but the potential may hide one further in. The layer moved by up to 0.5 Å in that relaxation, so a point further in may lie higher.", "rates": {"about": "By transition-state theory, at kT/h over the highest in free energy of the top and the two sides, with no tunnelling, diffusion or count of equivalent paths. Where two fragments meet, a constant is per site, and is to be multiplied by both coverages. The adsorbate's atoms vibrate harmonically on a rigid slab, with imaginary modes and those under 50 cm⁻¹ raised to that, which understates the entropy of what is loosely bound. They leave out the layer's own vibrations and the entropy of its arrangements. The products apart have no energy here, so no rise to them is counted.", "°C": [200, 300, 400], "forward": {"rev-vdW-DF2_zero_point_change_to_the_top_eV": -0.16, "rev-vdW-DF2_prefactor_over_the_top_at_300_°C_per_s": "3.4e+12", "log10_rate_constant_per_s": {"rev-vdW-DF2": [4.3, 5.8, 6.9], "r²SCAN+rVV10": [4.0, 5.6, 6.7], "optB88-vdW": [2.6, 4.4, 5.6], "RPBE": [0.2, 2.4, 4.0], "range": [4.1, 3.4, 2.9], "range_without_RPBE": [1.7, 1.4, 1.3]}}, "from_the_gas": {"about": "Of an ideal gas that is trapped at every collision, and then either leaves or takes this step, on 15 sites a nm². It assumes a free way to where the path begins, which may be a ready hole in the layer, so the real chance may be orders of magnitude lower.", "collisions_per_site_and_s_at_10_Pa": [5100.0, 4600.0, 4300.0], "log10_chance_per_collision_if_the_way_in_is_free": {"rev-vdW-DF2": [0.0, 0.0, 0.0], "r²SCAN+rVV10": [0.0, 0.0, 0.0], "optB88-vdW": [0.0, 0.0, 0.0], "RPBE": [-36.7, -31.6, -27.9], "range": [36.7, 31.6, 27.9], "range_without_RPBE": [0.0, 0.0, 0.0]}}}, "in_rev-vdW-DF2": {"apart": {"Ru(C2H5)Cp(CO)2*": "Ru to 2 Ru; C to 2 Ru; O to 1 Ru (×2); C to 3 Ru", "H*": "H to 3 Ru"}, "along_the_path": {"before": {"eV_against_the_top_on_the_structures_mesh": -0.9, "parting_C5–H6_Å": 1.1, "bonded": "Ru to 2 Ru; C to 2 Ru; O to 1 Ru (×2); C to 3 Ru"}, "top": {"eV_against_the_top_on_the_structures_mesh": 0.0, "parting_C5–H6_Å": 1.62, "bonded": "Ru to 2 Ru; C to 1 Ru (×2); H to 2 Ru; O to 1 Ru (×2); C to 3 Ru"}, "after": {"eV_against_the_top_on_the_structures_mesh": -0.71, "parting_C5–H6_Å": 2.61, "bonded": "Ru to 2 Ru; C to 2 Ru (×2); H to 3 Ru; H to 1 Ru; O to 1 Ru (×2); C to 3 Ru"}}, "at_the_top": {"bonds_to_the_slab_Å": {"Ru1–Ru(s)": [2.79, 2.8], "C5–Ru(s)": [2.33], "H6–Ru(s)": [1.74, 1.97], "C19–Ru(s)": [2.01], "O20–Ru(s)": [2.31], "C21–Ru(s)": [2.09, 2.11, 2.31], "O22–Ru(s)": [2.13]}, "own_bonds_Å": {"Ru1–C2": 2.24, "C2–C5": 1.49, "Ru1–C9": 2.29, "Ru1–C11": 2.31, "C9–C11": 1.42, "Ru1–C13": 2.29, "C11–C13": 1.43, "Ru1–C15": 2.25, "C13–C15": 1.43, "Ru1–C17": 2.23, "C9–C17": 1.43, "C15–C17": 1.44, "Ru1–C19": 2.0, "C19–O20": 1.22, "Ru1–C21": 2.11, "C21–O22": 1.27}, "bader_charge_e": -0.58, "bader_charges_e": {"Ru1": 0.69, "C2": -0.12, "C5": -0.15, "C9": -0.06, "C11": -0.07, "C13": -0.07, "C15": -0.08, "C17": -0.09, "C19": 0.57, "O20": -1.09, "C21": 0.31, "O22": -1.03}, "work_function_eV": {"the_layer_alone": 6.45, "with_it": 5.56}, "wavenumbers_cm-1": "738i 60 76 81 109 124 141 150 165 168 221 273 292 305 310 320 334 348 365 371 395 425 445 469 546 556 558 578 635 701 805 814 818 853 874 917 943 964 998 1003 1035 1048 1056 1083 1103 1117 1233 1248 1308 1339 1353 1375 1407 1409 1419 1521 1538 2972 2986 3030 3060 3145 3154 3163 3168 3189", "to_the_nearest_spectators_Å": ["H16–O(l) 2.25", "H7–C(l) 2.33", "H14–O(l) 2.41"], "structure_Å": "Ru1 0.00 0.00 2.41; C2 1.31 -1.73 2.96; H3 1.55 -1.50 4.01; H4 0.65 -2.61 2.93; C5 2.61 -1.97 2.28; H6 2.73 -0.95 1.03; H7 2.92 -3.02 2.37; H8 3.41 -1.33 2.68; C9 -0.37 -0.15 4.66; H10 0.00 -0.96 5.27; C11 -1.64 -0.12 4.03; H12 -2.39 -0.91 4.05; C13 -1.77 1.12 3.34; H14 -2.65 1.45 2.80; C15 -0.56 1.86 3.54; H16 -0.36 2.87 3.20; C17 0.32 1.06 4.35; H18 1.31 1.35 4.68; C19 1.58 1.01 1.73; O20 2.37 1.87 2.11; C21 -1.13 -1.45 1.38; O22 -2.09 -2.07 1.92; Ru(s) -1.31 0.08 -0.06; Ru(s) 1.38 0.04 -0.02; Ru(s) 2.74 -2.33 -0.03; Ru(s) 2.75 2.35 -0.12; Ru(s) -2.63 -2.35 -0.13; Ru(s) 0.10 -2.35 -0.05; O(l) 0.01 5.03 2.70; C(l) 4.30 -4.81 1.82; O(l) -2.71 3.86 2.63"}}, "notes": ["In RPBE the reactant lies above the free molecule at this structure, so barriers and rates from that state mean little there."], "run_times": ["a search for a fragment's layers with the learned potential PET-MAD (162 atoms): 6,387 s on 16 vCPUs (Intel Xeon).", "anneals by molecular dynamics, and relaxations with a learned potential, and not DFT (124 atoms): 108 s on one shared H100.", "relaxations with a learned potential, and not DFT (124 atoms): 2 s on one shared H100.", "rev-vdW-DF2 relaxation of a slab in our DFT code, 4 runs (124 atoms): 232 to 694 s each on 16 vCPUs (AMD EPYC).", "rev-vdW-DF2 single point on a slab in our DFT code, with a search for lower electronic states, 3 runs (124 to 146 atoms): 62 to 3,045 s each on 16 vCPUs (AMD EPYC, Intel Xeon).", "a search for a fragment's poses with the learned potential PET-MAD (122 atoms): 853 s on 16 vCPUs (AMD EPYC).", "a search for a step's saddles with the learned potential PET-MAD, 2 runs (122 to 146 atoms): 1,455 to 1,470 s each on 16 vCPUs (AMD EPYC).", "a search for a fragment's poses among spectators with the learned potential PET-MAD (146 atoms): 2,066 s on 16 vCPUs (Intel Xeon).", "rev-vdW-DF2 search for a saddle and its ends in our DFT code, with the learned potential PET-MAD choosing the steps (146 atoms): 2,617 s on 16 vCPUs (AMD EPYC).", "r²SCAN+rVV10 single point on a slab in our DFT code, with a search for lower electronic states, 2 runs (124 to 146 atoms): 342 to 1,463 s each on 16 vCPUs (AMD EPYC, Intel Xeon).", "optB88-vdW single point on a slab in our DFT code, with a search for lower electronic states, 2 runs (124 to 146 atoms): 107 to 146 s each on 16 vCPUs (AMD EPYC).", "RPBE single point on a slab in our DFT code, with a search for lower electronic states, 2 runs (124 to 146 atoms): 145 to 328 s each on 16 vCPUs (Intel Xeon).", "rev-vdW-DF2 force constants of an adsorbate by finite differences in our DFT code, 4 runs (146 atoms): 1,346 to 4,639 s each on 16 vCPUs (AMD EPYC, Intel Xeon)."]}